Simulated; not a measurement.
{"formula": "RaY2PdO5", "space_group": "P4/mbm", "property": "relaxed structure and formation energy", "method": {"name": "r²SCAN", "program": "dft", "known_error": "On oxides and halides in our tests, it missed measured formation enthalpies by 0.07 eV per atom and volumes by 1% on average."}, "notes": ["A learned potential took the relaxation's first steps, and DFT finished it. No distortion of lower symmetry was looked for, except any that an order of spins or orbitals brings, so the crystal may be unstable against one.", "The values with spin–orbit coupling rest on a further run, with no atom moved. All the others leave it out.", "The hull is built from a list of measured and predicted phases of these elements, in the same method. Most of those were relaxed by a learned potential and then loosely by DFT, which in a few left the potential's cell as it was.", "In our tests the cohesive energies of 22 transition metals missed by 0.4 eV per atom on average, and a compound carries its elements' errors in proportion.", "A label such as O1 counts that element's sites, in the structure's order.", "Our list of phases has no other structure of this formula, so none was compared.", "Nearly all the compounds of Ra from which the hull is built are copies of like elements' compounds, so a missing competing phase is likelier than usual.", "Radium has no stable isotope, so this crystal is radioactive.", "In our tests on compounds of Rh, Ir, Pd, Pt or Au with oxygen or a halogen, the gap in r²SCAN was typically 30 to 50% narrower than HSE06's, which may itself be too wide."], "values": {"formation_energy_eV_per_atom": -2.91, "energy_above_hull_meV_per_atom": 3, "cohesive_energy_eV_per_atom": 6.02, "band_gap_eV": 2.43, "gap_is_direct": false, "least_direct_gap_eV": 2.52, "density_g_per_cm3": 7.69, "volume_Å3_per_atom": 14.15, "magnetic_order": "none", "formation_energy_with_spin_orbit_eV_per_atom": -2.911, "band_gap_with_spin_orbit_eV": 2.41, "least_direct_gap_with_spin_orbit_eV": 2.51, "dimensions_of_bonding": 3, "is_polar": false, "nearest_neighbours_Å": {"Pd–O": 2.01, "Y–O": 2.24, "Ra–O": 2.95}, "neighbours": {"Ra": "10 O (2 at 2.95 and 8 at 2.97 Å)", "Y": "8 O (2 at 2.24, 2 at 2.43 and 4 at 2.50 Å)", "Pd": "4 O at 2.01 Å [PdO₄ square, angles 80 to 100°]", "O1": "4 Y at 2.43 Å and 2 Ra at 2.95 Å", "O2": "1 Pd at 2.01 Å, 3 Y (1 at 2.24 and 2 at 2.50 Å) and 2 Ra at 2.97 Å"}, "shortest_distances_of_other_pairs_Å": {"Y–Y": 3.23, "Ra–Pd": 3.28, "Y–Pd": 3.36, "Ra–Y": 3.82}, "lowest_mixture_of_other_formulas": [{"formula": "Y2O3", "space_group": "Ia-3", "share_of_atoms": 0.556, "formation_energy_eV_per_atom": -3.871, "structure_is_from": "the Materials Project"}, {"formula": "RaPdO2", "space_group": "Cmcm", "share_of_atoms": 0.444, "formation_energy_eV_per_atom": -1.717, "structure_is_by_analogy": true}], "energy_above_that_mixture_meV_per_atom": 3}, "structure": {"cell": {"a": 6.57, "c": 5.903}, "sites": [["Ra", "2a", 0, 0, 0], ["Y", "4h", 0.1738, 0.6738, 0.5], ["Pd", "2d", 0, 0.5, 0], ["O", "2b", 0, 0, 0.5], ["O", "8k", 0.3613, 0.8613, 0.2613]], "relaxed_in": "r²SCAN", "before_relaxation": {"source": "a guess, made by putting other elements into another crystal's structure, with its cell estimated from like compounds, by learned potentials and a fit to DFT's volumes", "space_group": "P4/mbm", "cell": {"a": 6.585, "c": 5.902}, "sites": [["Ra", "2a", 0, 0, 0], ["Y", "4h", 0.1725, 0.6725, 0.5], ["Pd", "2d", 0, 0.5, 0], ["O", "2b", 0, 0, 0.5], ["O", "8k", 0.361, 0.861, 0.2628]]}}, "notes_on_the_results": {"notes": ["Through its 10 O, Ra shares faces with 8 Y, edges with 4 Ra and 4 Pd, and corners with 2 Ra and 8 Y. Through its 8 O, Y shares faces with 4 Ra and 5 Y, edges with 2 Pd, and corners with 4 Ra, 2 Y and 2 Pd. Through its 4 O, Pd shares edges with 4 Ra and 4 Y, and corners with 4 Y.", "The formation energy is relative to bcc Ra, hcp Y (ferromagnetic in r²SCAN, unlike the real metal; the moments lower that metal by about 40 meV per Y atom), fcc Pd (ferromagnetic in r²SCAN, unlike the real metal; the moments lower that metal by about 10 meV per Pd atom) and O₂ molecules.", "The relaxed crystal is itself among the listed phases, one built by analogy with a form of BaY₂PdO₅.", "No moments survive from a start with parallel spins.", "The band gap is indirect, from Z to a point near k = (0.33, 0.26, 0.5). The least direct gap lies at a point near k = (0.17, 0.17, 0.46). Here k is in the reciprocal axes of the conventional cell."]}, "run_times": {"relaxation_and_ground_state": ["The learned potential PET-MAD, first guess at the structure, which DFT may not use (18 atoms): 9 s on 4 vCPUs (AMD EPYC).", "r²SCAN single point, 3 runs (18 atoms): from 14 s (36 k-points) to 60 s (36 k-points, spin-polarised) on 4 vCPUs (Intel Xeon), summing to 1.8 min.", "r²SCAN relaxation (18 atoms, 36 k-points, 7 steps): 89 s on 4 vCPUs (Intel Xeon).", "r²SCAN single point with band energies, 3 runs (18 atoms, 36 k-points): from 20 s (bands at 10 k-points) to 30 s (bands at 27 k-points) on 4 vCPUs (Intel Xeon), summing to 78 s.", "r²SCAN+SOC single point with band energies (18 atoms, 36 k-points, bands at 10 k-points): 42 s on 16 vCPUs (Intel Xeon).", "Together these used 30 vCPU-minutes."]}}